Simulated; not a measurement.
{"formula": "IrSi", "space_group": "Pnma", "property": "relaxed structure and formation energy", "method": {"name": "r²SCAN", "program": "our DFT code", "known_error": "On alloys and other crystals with few anions or none in our tests, it missed measured formation enthalpies by 0.05 eV per atom and volumes by 1.5% on average."}, "notes": ["A learned potential took the relaxation's first steps, and DFT finished it. No distortion of lower symmetry was looked for, except any that an order of spins or orbitals brings, so the crystal may be unstable against one.", "The values with spin–orbit coupling rest on a further run, with no atom moved. All the others leave it out. In our tests on six compounds, our DFT code and VASP differed by 0.01 eV per atom on average in the coupling's effect on the formation energy.", "The hull is built from a list of measured and predicted phases of these elements, in the same method. Most of those were relaxed by a learned potential and then loosely by DFT, which in a few left the potential's cell as it was.", "In our tests the cohesive energies of 22 transition metals missed by 0.4 eV per atom on average, and a compound carries its elements' errors in proportion.", "The states at the Fermi level are averaged over about 0.1 eV.", "The formation energy is relative to fcc Ir and diamond Si."], "caution": "Some of these results are doubtful; see the notes after them.", "structure": {"cell": {"a": 5.542, "b": 3.251, "c": 6.272}, "sites": [["Ir", "4c", 0.0013, 0.25, 0.2053], ["Si", "4c", 0.1813, 0.25, 0.5631]], "relaxed_in": "r²SCAN", "before_relaxation": {"source": "a measured one from the Crystallography Open Database", "space_group": "Pnma", "cell": {"a": 5.558, "b": 3.211, "c": 6.273}, "sites": [["Ir", "4c", 0.005, 0.25, 0.2], ["Si", "4c", 0.19, 0.25, 0.57]]}}, "values": {"formation_energy_eV_per_atom": -0.731, "energy_above_hull_meV_per_atom": 0, "cohesive_energy_eV_per_atom": 6.63, "band_gap_eV": 0.0, "states_at_fermi_level_per_eV_per_atom": 0.35, "unenhanced_sommerfeld_coefficient_mJ_per_K2_per_mol_of_atoms": 0.82, "density_g_per_cm3": 12.95, "volume_Å3_per_atom": 14.12, "magnetic_order": "none", "formation_energy_with_spin_orbit_eV_per_atom": -0.706, "band_gap_with_spin_orbit_eV": 0.0, "states_at_fermi_level_with_spin_orbit_per_eV_per_atom": 0.36, "dimensions_of_bonding": 3, "is_polar": false, "nearest_neighbours_Å": {"Ir–Si": 2.4}, "neighbours": {"Ir": "6 Si at 2.40 to 2.56 Å and 4 Ir (2 at 2.83 and 2 at 3.05 Å)", "Si": "6 Ir at 2.40 to 2.56 Å and 2 Si at 2.70 Å"}, "lowest_mixture_of_other_formulas": [{"formula": "Ir4Si5", "space_group": "P2_1/m", "share_of_atoms": 0.643, "formation_energy_eV_per_atom": -0.716, "structure_is_from": "the Materials Project"}, {"formula": "Ir3Si2", "space_group": "P-3m1", "share_of_atoms": 0.357, "formation_energy_eV_per_atom": -0.68, "structure_is_by_analogy": true}], "energy_above_that_mixture_meV_per_atom": -28}, "measured": ["Measured at an unlisted temperature: a = 5.558 Å, b = 3.211 Å and c = 6.273 Å (Korst et al., Journal of Physical Chemistry 61, 1541, 1957; COD 1527672). The relaxed volume is 0.9% larger. In the measured cell, the relaxed fractional coordinates put every atom within 0.07 Å of its measured place.", "The measured enthalpy of formation is −0.667 eV per atom, taken here to be of the form with space group Pnma (quoted by Novakovic et al., Materials, 2021).", "The measured melting point is 1980 K (quoted by Golosov et al., 2024).", "The measured work function is 5.08 eV, on a bulk sample (quoted by Drummond, 1999).", "A measured enthalpy of formation is usually for about 298 K, and from the elements in their standard states. It includes zero-point motion and the heat that the compound and its elements take up from 0 K, which a calculated formation energy leaves out.", "Measured: density 13.1 g/cm³.", "Measured: density 13.065 g/cm³ (X-ray).", "Measured: formation enthalpy -0.694 eV/atom (298 K).", "Measured: formation enthalpy -129 kJ/mol.", "Measured: formation enthalpy -127.6 kJ/mol (powder, high-temperature mixing calorimetry).", "Measured: volume 13.99 Å³/atom (diffraction)."], "notes_on_the_results": {"notes": ["Learned potentials relaxed some other structures of this formula and put them higher, and DFT didn't calculate them, so one may still be lower.", "No lower state came from starting with parallel spins."]}, "run_times": {"relaxation_and_ground_state": ["Our DFT code, r²SCAN single point, 5 runs (8 atoms): from 8 s (320 k-points, light settings) to 33 s (320 k-points, spin-polarised, light settings) on 4 vCPUs (Intel Xeon), summing to 1.7 min.", "Our DFT code, r²SCAN relaxation (8 atoms, 320 k-points, 10 steps): 24 s on 16 vCPUs (Intel Xeon).", "Our DFT code, r²SCAN single point with band energies (8 atoms, 400 k-points, bands at 325 k-points): 14 s on 16 vCPUs (Intel Xeon).", "Our DFT code, r²SCAN single point with density of states (8 atoms, 250 k-points, 2,000-point k-mesh for the density of states): 27 s on 16 vCPUs (Intel Xeon).", "Our DFT code, r²SCAN+SOC single point with density of states (8 atoms, 250 k-points, 2,000-point k-mesh for the density of states): 3.0 min on 16 vCPUs (Intel Xeon).", "Together these used 71 vCPU-minutes."]}}